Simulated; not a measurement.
{"material": "amorphous SiO₂/largely crystalline HfO₂ with an oxide layer of 50% Ga and 50% Li", "family": "dipole layers between amorphous silica and largely crystalline hafnia", "design": {"dopant": "Li", "codopant": "Ga", "share": 50}, "added_cations_1e14_per_cm2": {"Ga": 3.63, "Li": 3.63}, "method": "Learned potentials made this structure. NEP89 quenched the two films, and PET-MAD relaxed them, and then, with every mass set to 25 u, melted the middle of the stack at 5000 K, held it at 3200 K for 4.5 ps, cooled it to 1400 K in 9 ps and then to 100 K, and relaxed it. r²SCAN at 500 eV (PAW, Γ point, dipole correction) then relaxed it for up to 12 steps, towards 0.12 eV/Å. Atoms tagged 0 stayed where the potentials put them, and those tagged 2 moved as one body. The undoped stacks' and crystalline oxides' values were calculated beforehand in the DFT code, with the same PAW files. A threshold shift is the vacuum step of a blank, which is the same stack with a layer of HfO₂, less this stack's.", "check_against_measurements": "This method missed its check: for six elements, differences between mean shifts were 0.32 V off, where 0.25 was allowed and predicting no change gives 0.44. That supports a large change's direction, and not its size. The other quantities are unchecked. No measured shift was compared for Ga. No measured shift was compared for Li.", "limits": "There is no silicon channel, gate metal or fixed charge, and the layer was put at the interface by hand. The potentials have no explicit long-range electrostatics. PET-MAD's energies favour large dipoles more than r²SCAN's do, so it probably exaggerates differences between layers. The slab's free faces can set its gap. The melt's height is fixed by an assumed volume for each oxide, which the added thickness mostly repeats.", "note": "This is one small glass. Its step scatters from glass to glass by 0.6 to 1.2 V, depending on the layer, so only the mean of many is a prediction. A state's shares are as the DFT code divides it among the atoms, and another division would give other shares.", "zero_of_the_shifts": "The blank only adds HfO₂ to HfO₂, which should shift nothing, yet its vacuum step lies 0.26 ± 0.05 V from that of the stack with no layer, for an unknown cause. So the zero of these shifts is unsure by about that much, and those from the blank were mostly more negative than the measured ones.", "threshold_shift_of_all_cells_V": {"mean": -0.603, "standard_error": 0.082, "cells": 127, "mean_from_the_stack_with_no_layer": -0.336}, "r2SCAN": {"vacuum_step_hafnia_less_silica_eV": -1.252, "slab_gap_eV": 4.422, "highest_filled_state_shares": {"O": 0.95, "Si": 0.01, "Hf": 0.03, "Ga": 0.0, "Li": 0.01}, "lowest_empty_state_shares": {"O": 0.57, "Si": 0.07, "Hf": 0.18, "Ga": 0.15, "Li": 0.03}, "threshold_shift_V": -0.524, "largest_force_left_eV_per_angstrom": 0.076, "dopants": {"Ga": {"effective_coordination_number": 3.95, "oxygen_bond_angstrom": 1.864, "share_of_its_oxygens_on_Si": 0.56, "share_of_its_oxygens_on_Hf": 0.5}, "Li": {"effective_coordination_number": 3.28, "oxygen_bond_angstrom": 2.01, "share_of_its_oxygens_on_Si": 0.5, "share_of_its_oxygens_on_Hf": 0.64}}, "Si_O_Si_bridges": 39, "oxygens_on_one_Si": 18, "O_O_bonds": 0}, "structure_from_the_learned_potentials": {"cell_angstrom": [10.5, 10.5, 29.0], "elements": "O O Si O Si Si Si O O O O Si O O O O O O O Si O Si O Si O Si Si O O Si O Si O O O O O Si O O Si O Si Si O O Si O O O O Si Si O O O Si O Si O O O O O O O O Si O Si Si O O O O O Hf O O Hf Hf Hf O O Hf O O O O O Hf O O Hf Hf Hf Hf O O O O O Hf O Hf O O O Hf O O O O O O O Hf Hf Hf Hf Hf O Hf Hf O O O O O O Hf O O Hf O O O Hf O O Hf O O O O Ga Ga O Li Ga Li Ga O O Li O Li O O O", "tags": "1010111001001001011010101001001001000011101110100000010011100111011000101121211111112112222112121211112112212112222211111121211111112111122111111111111111111111", "positions_angstrom": [[3.532, 1.27, 10.282], [4.858, 1.587, 7.938], [4.74, 6.568, 9.829], [4.294, 5.002, 7.016], [0.838, 2.684, 12.98], [6.026, 3.476, 12.348], [1.083, 6.856, 13.7], [9.667, 4.363, 6.421], [8.791, 8.791, 8.564], [8.493, 0.591, 12.638], [9.619, 6.216, 8.084], [8.195, 3.984, 7.042], [3.679, 5.593, 10.532], [8.882, 0.385, 5.47], [7.023, 5.058, 6.686], [0.422, 1.453, 11.967], [2.601, 3.229, 6.205], [4.443, 9.964, 16.871], [8.746, 2.522, 10.893], [2.325, 1.642, 6.306], [3.588, 8.511, 14.843], [7.65, 1.052, 6.315], [1.03, 2.252, 14.497], [9.894, 7.629, 8.821], [6.364, 7.027, 13.578], [5.708, 5.776, 7.273], [1.197, 8.036, 6.545], [8.992, 5.123, 10.777], [0.794, 8.129, 8.142], [0.125, 5.529, 6.99], [5.47, 7.428, 11.017], [8.999, 10.402, 8.57], [2.305, 1.253, 7.909], [0.041, 6.379, 12.557], [0.942, 1.291, 5.563], [7.701, 0.554, 7.867], [5.988, 5.991, 8.861], [3.509, 1.893, 8.816], [6.521, 9.369, 12.464], [8.068, 7.346, 11.734], [3.253, 4.622, 17.714], [0.524, 9.231, 5.692], [6.566, 7.792, 12.119], [7.744, 6.794, 14.468], [2.298, 3.233, 12.323], [8.339, 3.732, 8.638], [9.432, 6.529, 11.424], [3.242, 3.494, 8.825], [4.696, 9.592, 7.382], [5.389, 7.23, 6.612], [7.774, 2.646, 6.263], [4.857, 0.524, 6.68], [4.173, 8.086, 7.289], [6.638, 3.918, 10.881], [3.883, 7.493, 8.783], [3.593, 0.827, 5.697], [8.149, 3.862, 10.244], [3.164, 8.065, 18.843], [8.761, 3.875, 13.895], [1.544, 5.079, 7.65], [6.196, 0.616, 5.782], [9.303, 0.214, 10.127], [5.379, 1.961, 12.278], [10.199, 7.444, 10.36], [0.556, 6.672, 5.924], [0.416, 6.582, 15.164], [4.808, 4.674, 18.121], [10.387, 0.167, 6.05], [2.803, 8.039, 6.429], [2.924, 4.26, 7.42], [9.405, 1.158, 11.435], [10.269, 0.291, 7.66], [5.095, 2.755, 20.241], [0.304, 0.484, 18.297], [6.139, 4.504, 21.707], [5.166, 2.243, 15.425], [1.864, 6.25, 22.683], [5.027, 6.259, 20.326], [3.236, 0.527, 13.367], [1.608, 6.549, 19.033], [6.209, 5.963, 17.322], [2.234, 9.932, 14.675], [1.668, 8.732, 16.76], [8.533, 7.96, 20.644], [9.55, 1.002, 22.461], [6.013, 1.31, 17.605], [10.485, 10.319, 15.266], [6.138, 1.004, 21.714], [8.336, 2.752, 22.808], [3.194, 8.002, 22.645], [7.027, 6.256, 21.088], [7.546, 6.588, 16.006], [5.741, 7.974, 17.651], [1.865, 9.748, 22.687], [4.142, 8.036, 20.821], [7.028, 2.753, 21.089], [3.97, 1.532, 16.976], [8.334, 6.246, 22.804], [7.352, 4.117, 17.078], [10.196, 5.904, 18.614], [3.162, 0.982, 18.863], [10.116, 2.92, 17.913], [9.551, 4.502, 22.448], [2.51, 6.121, 13.371], [7.026, 2.333, 16.133], [3.19, 1.0, 22.634], [0.113, 2.744, 21.745], [7.547, 6.16, 18.978], [7.028, 9.754, 21.092], [8.589, 4.531, 20.67], [2.551, 6.424, 20.822], [8.333, 9.748, 22.814], [0.112, 6.25, 21.748], [0.112, 9.748, 21.757], [6.137, 8.004, 21.715], [0.825, 4.497, 23.521], [4.088, 4.437, 20.773], [4.088, 1.026, 20.794], [6.479, 9.83, 17.21], [8.807, 4.342, 18.571], [0.121, 1.619, 16.182], [7.286, 3.312, 13.401], [9.55, 8.002, 22.457], [1.88, 9.788, 18.662], [3.192, 4.504, 22.633], [0.553, 8.278, 19.287], [2.555, 9.778, 20.754], [5.081, 9.758, 20.264], [2.859, 3.269, 16.971], [2.501, 4.556, 19.197], [3.795, 7.884, 16.729], [7.518, 9.99, 19.008], [0.824, 1.002, 23.53], [8.921, 1.012, 18.769], [8.578, 0.892, 20.773], [4.762, 6.301, 15.969], [9.018, 8.453, 17.337], [1.864, 2.749, 22.682], [0.823, 7.996, 23.529], [2.571, 6.065, 17.265], [10.286, 8.38, 15.833], [8.523, 1.011, 16.812], [8.968, 2.937, 15.207], [2.675, 2.699, 20.883], [1.102, 8.503, 13.762], [3.512, 1.69, 12.016], [7.797, 9.847, 13.792], [10.08, 3.712, 12.957], [5.134, 0.825, 14.12], [9.229, 7.574, 18.931], [4.388, 6.673, 14.188], [3.25, 4.951, 12.168], [7.801, 2.663, 19.214], [4.892, 4.49, 12.851], [1.763, 2.699, 19.156], [6.809, 10.466, 15.199], [6.506, 0.539, 11.581], [8.499, 5.47, 13.93], [8.618, 8.229, 14.35], [2.176, 0.79, 16.29]]}, "structure_after_r2SCAN": {"cell_angstrom": [10.5, 10.5, 29.0], "elements": "O O Si O Si Si Si O O O O Si O O O O O O O Si O Si O Si O Si Si O O Si O Si O O O O O Si O O Si O Si Si O O Si O O O O Si Si O O O Si O Si O O O O O O O O Si O Si Si O O O O O Hf O O Hf Hf Hf O O Hf O O O O O Hf O O Hf Hf Hf Hf O O O O O Hf O Hf O O O Hf O O O O O O O Hf Hf Hf Hf Hf O Hf Hf O O O O O O Hf O O Hf O O O Hf O O Hf O O O O Ga Ga O Li Ga Li Ga O O Li O Li O O O", "tags": "1010111001001001011010101001001001000011101110100000010011100111011000101121211111112112222112121211112112212112222211111121211111112111122111111111111111111111", "positions_angstrom": [[3.565, 1.282, 10.281], [4.858, 1.587, 7.938], [4.772, 6.597, 9.833], [4.294, 5.002, 7.016], [0.946, 2.7, 12.916], [6.137, 3.513, 12.38], [1.179, 6.91, 13.685], [9.667, 4.363, 6.421], [8.791, 8.791, 8.564], [8.626, 0.656, 12.65], [9.619, 6.216, 8.084], [8.195, 3.984, 7.042], [3.759, 5.607, 10.572], [8.882, 0.385, 5.47], [7.023, 5.058, 6.686], [0.527, 1.495, 11.874], [2.601, 3.229, 6.205], [4.571, 10.093, 16.848], [8.803, 2.534, 10.875], [2.325, 1.642, 6.306], [3.683, 8.667, 14.804], [7.65, 1.052, 6.315], [1.146, 2.212, 14.416], [9.894, 7.629, 8.821], [6.457, 7.104, 13.535], [5.708, 5.776, 7.273], [1.197, 8.036, 6.545], [9.16, 5.113, 10.739], [0.794, 8.129, 8.142], [0.125, 5.529, 6.99], [5.528, 7.489, 10.982], [8.999, 10.402, 8.57], [2.305, 1.253, 7.909], [0.158, 6.416, 12.531], [0.942, 1.291, 5.563], [7.701, 0.554, 7.867], [5.988, 5.991, 8.861], [3.509, 1.893, 8.816], [6.676, 9.413, 12.376], [8.131, 7.298, 11.666], [3.363, 4.75, 17.636], [0.524, 9.231, 5.692], [6.661, 7.829, 12.058], [7.856, 6.85, 14.393], [2.403, 3.274, 12.298], [8.339, 3.732, 8.638], [9.535, 6.53, 11.408], [3.242, 3.494, 8.825], [4.696, 9.592, 7.382], [5.389, 7.23, 6.612], [7.774, 2.646, 6.263], [4.857, 0.524, 6.68], [4.173, 8.086, 7.289], [6.761, 4.018, 10.943], [3.883, 7.493, 8.783], [3.593, 0.827, 5.697], [8.237, 3.894, 10.246], [3.286, 8.217, 18.776], [8.887, 3.926, 13.863], [1.544, 5.079, 7.65], [6.196, 0.616, 5.782], [9.318, 0.218, 10.122], [5.51, 1.996, 12.232], [10.263, 7.478, 10.346], [0.556, 6.672, 5.924], [0.499, 6.626, 15.138], [4.924, 4.79, 18.02], [10.387, 0.167, 6.05], [2.803, 8.039, 6.429], [2.924, 4.26, 7.42], [9.494, 1.188, 11.405], [10.269, 0.291, 7.66], [5.216, 2.918, 20.184], [0.41, 0.616, 18.229], [6.257, 4.667, 21.642], [5.272, 2.324, 15.341], [1.982, 6.414, 22.619], [5.15, 6.419, 20.248], [3.362, 0.587, 13.339], [1.75, 6.7, 18.966], [6.328, 6.088, 17.255], [2.287, 10.046, 14.626], [1.764, 8.809, 16.705], [8.654, 8.107, 20.575], [9.667, 1.165, 22.397], [6.129, 1.459, 17.533], [10.575, 10.385, 15.243], [6.255, 1.167, 21.65], [8.453, 2.915, 22.744], [3.312, 8.165, 22.58], [7.145, 6.42, 21.024], [7.69, 6.646, 15.934], [5.89, 8.103, 17.586], [1.982, 9.911, 22.623], [4.258, 8.199, 20.758], [7.145, 2.916, 21.024], [4.095, 1.65, 16.911], [8.451, 6.409, 22.739], [7.464, 4.236, 17.001], [10.323, 6.054, 18.567], [3.289, 1.142, 18.811], [10.201, 3.032, 17.865], [9.669, 4.665, 22.384], [2.622, 6.201, 13.377], [7.134, 2.461, 16.054], [3.308, 1.163, 22.57], [0.23, 2.907, 21.681], [7.653, 6.279, 18.915], [7.145, 9.917, 21.027], [8.717, 4.686, 20.606], [2.672, 6.58, 20.762], [8.45, 9.911, 22.75], [0.23, 6.413, 21.683], [0.229, 9.911, 21.692], [6.254, 8.167, 21.651], [0.942, 4.66, 23.457], [4.212, 4.599, 20.723], [4.208, 1.186, 20.737], [6.62, 9.959, 17.172], [8.919, 4.489, 18.5], [0.211, 1.7, 16.141], [7.388, 3.324, 13.456], [9.667, 8.165, 22.393], [2.01, 9.951, 18.572], [3.31, 4.667, 22.569], [0.684, 8.435, 19.224], [2.675, 9.935, 20.687], [5.203, 9.918, 20.198], [2.948, 3.378, 16.932], [2.636, 4.714, 19.13], [3.927, 8.025, 16.674], [7.642, 10.15, 18.965], [0.942, 1.165, 23.466], [9.041, 1.194, 18.718], [8.691, 1.062, 20.711], [4.896, 6.463, 15.901], [9.099, 8.561, 17.276], [1.981, 2.912, 22.617], [0.941, 8.159, 23.464], [2.695, 6.197, 17.191], [10.398, 8.439, 15.799], [8.6, 1.116, 16.77], [9.134, 3.032, 15.195], [2.795, 2.864, 20.823], [1.191, 8.556, 13.747], [3.636, 1.745, 11.997], [7.912, 9.884, 13.748], [10.194, 3.739, 12.916], [5.243, 0.844, 14.097], [9.379, 7.733, 18.881], [4.454, 6.905, 14.144], [3.35, 4.985, 12.216], [7.896, 2.833, 19.151], [4.987, 4.5, 12.887], [1.94, 2.838, 19.064], [6.913, 10.501, 15.144], [6.667, 0.597, 11.546], [8.586, 5.515, 13.832], [8.743, 8.269, 14.262], [2.286, 0.852, 16.283]]}, "run_times": ["melt and quench of 2 cells with the learned potential PET-MAD, 64 runs (160 atoms): 3,092 to 6,317 s each on 4 vCPUs (AMD EPYC, Intel Xeon).", "r²SCAN relaxation, 128 runs (160 atoms): 94 to 675 s each on 16 vCPUs (AMD EPYC, Intel Xeon).", "HSE06 single point, 4 runs (160 atoms): 408 to 799 s each on 16 vCPUs (AMD EPYC, Intel Xeon)."]}